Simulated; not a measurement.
{"formula": "LaCu3P2", "space_group": "C2/m", "property": "orbital make-up of the electronic states", "method": {"name": "r²SCAN, with Löwdin's projections of the states", "program": "our DFT code", "known_error": "In our tests on 61 crystals, our DFT code and VASP agreed within 0.05 eV on a centre and 1 point on a share nine times in ten, but another choice of orbitals often changes a share by 10 to 60% of itself, and typically moves a centre by 0.1 eV, or by 0.3 for an early metal's d and 0.7 for a metal's p."}, "notes": ["Our DFT code projects the states on free atoms' orbitals, made orthogonal by Löwdin's method, and our own script averages over energy, so counts and shares are approximate.", "A shell's centre is the mean energy of the middle 80% of its filled states, over all its element's atoms, and its marks are the means around their 10% and 90% points. Its count includes its share of the bonds, so a formally empty shell has one too.", "Energies are from the Fermi level, and states are counted down to −12 eV, or −17 for La 5d and P 3p. A shell may have gaps between its marks, so its centre is a mean and needn't be a level. Weight in a distant band can pull a mark far out, and the centre too.", "Densities of states are of both spins, and are converged to about 5%, except beside narrow peaks and in dips. Those at the Fermi level are averaged over about 0.1 eV, so beside a steep edge they take in its tail.", "The rest of the states lies in shells that aren't named, such as most elements' outer s, or in no orbital, as between the atoms. Most metals' empty p shells aren't projected on, so their neighbours' counts and shares take in part of that weight.", "The d shell of La is wide enough to take in part of the neighbours' states, so its weight in the filled states and at the Fermi level can be too high.", "The f shell of La is empty in the free atom, so its count is mixed in from other states, and its weight in the filled states and at the Fermi level depends much on the projection."], "caution": "The crystal's structure or ground state is in some doubt; see the notes after the results.", "structure": {"cell": {"a": 14.881, "b": 3.948, "c": 7.482, "beta": 116.28}, "sites": [["La", "4i", 0.1359, 0, 0.0417], ["Cu", "4i", 0.0627, 0, 0.4036], ["Cu", "4i", 0.3105, 0, 0.5637], ["Cu", "4i", 0.3986, 0, 0.3503], ["P", "4i", 0.2043, 0, 0.7103], ["P", "4i", 0.4836, 0, 0.7718]], "relaxed_in": "r²SCAN", "starting_structure": "a calculated one from the Alexandria database"}, "values": {"filled_shells": {"La 5d": {"electrons_per_atom": 2.1, "centre_eV": null, "lower_mark_eV": null, "upper_mark_eV": -0.9}, "La 4f": {"electrons_per_atom": 0.2, "centre_eV": -2.02, "lower_mark_eV": -5.6, "upper_mark_eV": -0.4}, "Cu 3d": {"electrons_per_atom": 9.7, "centre_eV": -3.53, "lower_mark_eV": -5.0, "upper_mark_eV": -2.2}, "P 3p": {"electrons_per_atom": 4.1, "centre_eV": -3.91, "lower_mark_eV": -6.3, "upper_mark_eV": -1.0}}, "states_at_the_fermi_level_per_eV_per_atom": 0.13, "mean_states_per_eV_per_atom_in_ranges_from_the_fermi_level": {"−1.5 to 0 eV": 0.39, "−0.3 to 0 eV": 0.13, "0 to 0.3 eV": 0.13, "0 to 1.5 eV": 0.3}, "shares_at_the_fermi_level_percent": {"La 5d": 34, "P 3p": 28, "Cu 3d": 15, "La 4f": 7, "the rest": 16}, "states_at_the_fermi_level_per_eV_per_atom_of_its_element": {"La 5d": 0.27, "La 4f": 0.053, "Cu 3d": 0.041, "P 3p": 0.11}}, "ground_state": {"method": "r²SCAN", "program": "our DFT code", "energy_above_hull_meV_per_atom": 4, "magnetic_order": "none"}, "notes_on_the_results": {"notes": ["Part of La 5d lies far down, among the s bands, which pull its lower mark down to −9.4 eV, and can pull its centre too, which comes out at −3.45 eV, so neither is given as a value.", "Within 1.5 eV of the Fermi level the density of states, per eV and atom and averaged over about 0.1 eV, is highest (0.72) at the lower end of that range. Within 1.5 eV of the Fermi level it is lowest (0.11) at −0.10 eV.", "The remaining notes are on the crystal's structure and ground state.", "The ground state's bands, in r²SCAN, touch or overlap only slightly, and that functional can close a real gap."]}, "run_times": {"this_property": ["Our DFT code, r²SCAN single point with density of states (12 atoms, 486 k-points, 2,890-point k-mesh for the density of states): 82 s on 16 vCPUs (AMD EPYC)."]}}